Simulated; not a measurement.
{"material": "amorphous Ti₁O₁.₇₁N₀.₁₉ on 4H-SiC", "family": "amorphous insulators on GaN and silicon carbide", "design": {"channel": "4H-SiC", "host": "Ti", "guest": null, "share": 0.3, "nitrogen": 0.1}, "what": "one periodic stack of amorphous Ti₁O₁.₇₁N₀.₁₉ and 4H-SiC(0001), with two interfaces", "formula": "Ti34C120H24N8O68Si120", "method": "Quenched from the melt with the learned potential PET-MAD, and partly relaxed in r²SCAN with the channel's inner planes held. The barriers use this stack's line-up, HSE06 edges for the channel, and dielectric-dependent PBE0 edges for the vibrating glass. The channel is two mirrored halves, whose backs are capped with hydrogen and face each other across a gap.", "check_against_measurements": {"summary": "Barriers for holes were compared with 18 photoemission values from three groups, mostly of simple oxides on GaN. A change of insulator within one group's values was 0.63 eV off, against 1.03 eV for predicting no change, but among the metal oxides alone it was hardly better than predicting no change. Barriers for electrons failed the same check (1.6 eV off, no better than no change), and oxynitrides, the interface's own dipole and the other properties are unchecked.", "properties": {"barrier for holes": {"bar": "missed, with an error in a change of 0.63 eV, where 0.5 was allowed and predicting no change gives 1.03", "least_change_taken_as_resolved": "0.65 eV"}}, "failed": {"barrier for electrons": "an error in a change of 1.63 eV, against a bar of 0.50 and 1.60 for predicting no change"}}, "known_limit": "Against 12 measured cases on GaN and SiC, ten of this method's conduction edges were within about 0.8 eV, as often high as low. MgO's was about 3 eV too low, and that of an oxide of Al and Ti 1.5 eV too high. So a change in the barrier for electrons between insulators was no better than predicting none.", "caveats": ["By our own rule, a cell is partly crystallised if its cations' strongest Bragg peak is over half a perfect crystal's. Glassy ones have 0.15 to 0.4 of it, and some lie between.", "The hybrid's gaps of these glasses can miss those of real films by about 2 eV either way. Silica's is 9.9 eV against a measured 8.9 (Afanas'ev and Stesmans, 2000), and MgO's barriers on GaN are 2.3 eV for holes and 0.1 for electrons, against a measured 1.2 and 2.8 (Supardan and colleagues, 2019)."], "quench_ps": 13.8, "partly_crystallised": false, "strongest_bragg_peak_of_the_cations": 0.5, "barriers_ev": {"electrons": -0.618, "holes": 1.391}, "r2scan_gap_at_one_k_point_ev": 1.568, "largest_force_left_ev_angstrom": 0.29, "structure_from_learned_potential": {"lattice_angstrom": [[9.228, 5.328, 0.0], [-9.228, 5.328, 0.0], [0.0, 0.0, 43.259]], "sites_fractional": [["Si", 0.9979, 0.5064, 0.6342], ["Si", 0.1634, 0.837, 0.6349], ["Si", 0.9991, 0.0051, 0.6333], ["Si", 0.1644, 0.3384, 0.6319], ["Si", 0.3351, 0.6722, 0.6334], ["Si", 0.3292, 0.1697, 0.635], ["Si", 0.4971, 0.5022, 0.6327], ["Si", 0.6688, 0.8395, 0.6333], ["Si", 0.5037, 0.0035, 0.6345], ["Si", 0.667, 0.3396, 0.6345], ["Si", 0.8293, 0.6687, 0.6342], ["Si", 0.8299, 0.1728, 0.6333], ["C", 0.1663, 0.6712, 0.62], ["C", 0.3332, 0.003, 0.6211], ["C", 0.165, 0.1701, 0.6186], ["C", 0.3327, 0.5046, 0.6184], ["C", 0.5014, 0.8372, 0.6189], ["C", 0.4981, 0.3347, 0.6197], ["C", 0.6645, 0.6698, 0.6191], ["C", 0.8338, 0.0066, 0.6189], ["C", 0.6644, 0.172, 0.6189], ["C", 0.8321, 0.5045, 0.6189], ["C", 0.997, 0.8359, 0.6194], ["C", 0.9974, 0.3388, 0.6193], ["Si", 0.1664, 0.6675, 0.5758], ["Si", 0.3334, 0.0006, 0.5763], ["Si", 0.1664, 0.1669, 0.5752], ["Si", 0.3335, 0.501, 0.575], ["Si", 0.5003, 0.834, 0.5754], ["Si", 0.4996, 0.3331, 0.5757], ["Si", 0.6663, 0.6672, 0.5754], ["Si", 0.8335, 0.0013, 0.5753], ["Si", 0.666, 0.1677, 0.5755], ["Si", 0.8331, 0.5007, 0.5755], ["Si", 0.9994, 0.8334, 0.5757], ["Si", 0.9992, 0.3343, 0.5754], ["C", 0.1667, 0.5, 0.5609], ["C", 0.3333, 0.8333, 0.5609], ["C", 0.1667, 1.0, 0.5609], ["C", 0.3333, 0.3333, 0.5609], ["C", 0.5, 0.6667, 0.5609], ["C", 0.5, 0.1667, 0.5609], ["C", 0.6667, 0.5, 0.5609], ["C", 0.8333, 0.8333, 0.5609], ["C", 0.6667, 1.0, 0.5609], ["C", 0.8333, 0.3333, 0.5609], ["C", 0.0, 0.6667, 0.5609], ["C", 0.0, 0.1667, 0.5609], ["Si", 0.1667, 0.5, 0.5171], ["Si", 0.3333, 0.8333, 0.5171], ["Si", 0.1667, 1.0, 0.5171], ["Si", 0.3333, 0.3333, 0.5171], ["Si", 0.5, 0.6667, 0.5171], ["Si", 0.5, 0.1667, 0.5171], ["Si", 0.6667, 0.5, 0.5171], ["Si", 0.8333, 0.8333, 0.5171], ["Si", 0.6667, 1.0, 0.5171], ["Si", 0.8333, 0.3333, 0.5171], ["Si", 0.0, 0.6667, 0.5171], ["Si", 0.0, 0.1667, 0.5171], ["C", 0.1667, 0.6667, 0.5025], ["C", 0.3333, 0.0, 0.5025], ["C", 0.1667, 0.1667, 0.5025], ["C", 0.3333, 0.5, 0.5025], ["C", 0.5, 0.8333, 0.5025], ["C", 0.5, 0.3333, 0.5025], ["C", 0.6667, 0.6667, 0.5025], ["C", 0.8333, 0.0, 0.5025], ["C", 0.6667, 0.1667, 0.5025], ["C", 0.8333, 0.5, 0.5025], ["C", 0.0, 0.8333, 0.5025], ["C", 0.0, 0.3333, 0.5025], ["Si", 0.1667, 0.6667, 0.4589], ["Si", 0.3333, 0.0, 0.4589], ["Si", 0.1667, 0.1667, 0.4589], ["Si", 0.3333, 0.5, 0.4589], ["Si", 0.5, 0.8333, 0.4589], ["Si", 0.5, 0.3333, 0.4589], ["Si", 0.6667, 0.6667, 0.4589], ["Si", 0.8333, 0.0, 0.4589], ["Si", 0.6667, 0.1667, 0.4589], ["Si", 0.8333, 0.5, 0.4589], ["Si", 0.0, 0.8333, 0.4589], ["Si", 0.0, 0.3333, 0.4589], ["C", 1.0, 0.5, 0.4445], ["C", 0.1667, 0.8333, 0.4445], ["C", 0.0, 0.0, 0.4445], ["C", 0.1667, 0.3333, 0.4445], ["C", 0.3333, 0.6667, 0.4445], ["C", 0.3333, 0.1667, 0.4445], ["C", 0.5, 0.5, 0.4445], ["C", 0.6667, 0.8333, 0.4445], ["C", 0.5, 1.0, 0.4445], ["C", 0.6667, 0.3333, 0.4445], ["C", 0.8333, 0.6667, 0.4445], ["C", 0.8333, 0.1667, 0.4445], ["Si", 1.0, 0.5, 0.4007], ["Si", 0.1667, 0.8333, 0.4007], ["Si", 0.0, 0.0, 0.4007], ["Si", 0.1667, 0.3333, 0.4007], ["Si", 0.3333, 0.6667, 0.4007], ["Si", 0.3333, 0.1667, 0.4007], ["Si", 0.5, 0.5, 0.4007], ["Si", 0.6667, 0.8333, 0.4007], ["Si", 0.5, 1.0, 0.4007], ["Si", 0.6667, 0.3333, 0.4007], ["Si", 0.8333, 0.6667, 0.4007], ["Si", 0.8333, 0.1667, 0.4007], ["C", 0.1667, 0.6667, 0.3861], ["C", 0.3333, 0.0, 0.3861], ["C", 0.1667, 0.1667, 0.3861], ["C", 0.3333, 0.5, 0.3861], ["C", 0.5, 0.8333, 0.3861], ["C", 0.5, 0.3333, 0.3861], ["C", 0.6667, 0.6667, 0.3861], ["C", 0.8333, 0.0, 0.3861], ["C", 0.6667, 0.1667, 0.3861], ["C", 0.8333, 0.5, 0.3861], ["C", 0.0, 0.8333, 0.3861], ["C", 0.0, 0.3333, 0.3861], ["H", 0.1667, 0.6667, 0.3614], ["H", 0.3333, 0.0, 0.3614], ["H", 0.1667, 0.1667, 0.3614], ["H", 0.3333, 0.5, 0.3614], ["H", 0.5, 0.8333, 0.3614], ["H", 0.5, 0.3333, 0.3614], ["H", 0.6667, 0.6667, 0.3614], ["H", 0.8333, 0.0, 0.3614], ["H", 0.6667, 0.1667, 0.3614], ["H", 0.8333, 0.5, 0.3614], ["H", 0.0, 0.8333, 0.3614], ["H", 0.0, 0.3333, 0.3614], ["Si", 0.0025, 0.4998, 0.001], ["Si", 0.1678, 0.8329, 0.001], ["Si", 0.0001, 0.0005, 0.0004], ["Si", 0.1693, 0.3364, 0.9986], ["Si", 0.3345, 0.6674, 0.0003], ["Si", 0.3391, 0.1721, 0.9987], ["Si", 0.4998, 0.5019, 0.9998], ["Si", 0.667, 0.8362, 0.9991], ["Si", 0.4996, 0.9977, 0.9993], ["Si", 0.6676, 0.3357, 0.0004], ["Si", 0.8365, 0.666, 0.0004], ["Si", 0.8379, 0.1683, 0.9999], ["C", 0.1682, 0.6666, 0.0152], ["C", 0.3349, 0.0023, 0.0136], ["C", 0.1693, 0.1687, 0.0131], ["C", 0.3342, 0.5014, 0.0146], ["C", 0.5002, 0.833, 0.0147], ["C", 0.5026, 0.337, 0.0149], ["C", 0.6685, 0.6688, 0.0133], ["C", 0.8336, 0.0007, 0.0149], ["C", 0.6678, 0.1669, 0.0131], ["C", 0.8354, 0.4991, 0.0152], ["C", 0.0018, 0.8345, 0.0146], ["C", 0.0024, 0.3338, 0.0148], ["Si", 0.1671, 0.6665, 0.0585], ["Si", 0.3337, 0.0006, 0.0578], ["Si", 0.1673, 0.1673, 0.0575], ["Si", 0.3333, 0.5002, 0.0581], ["Si", 0.5, 0.8331, 0.0581], ["Si", 0.5004, 0.3341, 0.0582], ["Si", 0.6668, 0.6671, 0.0576], ["Si", 0.8331, 0.0001, 0.0582], ["Si", 0.6669, 0.1666, 0.0577], ["Si", 0.8335, 0.4996, 0.0585], ["Si", 0.0002, 0.8336, 0.0582], ["Si", 0.0005, 0.3332, 0.0582], ["C", 0.1667, 0.5, 0.0726], ["C", 0.3333, 0.8333, 0.0726], ["C", 0.1667, 1.0, 0.0726], ["C", 0.3333, 0.3333, 0.0726], ["C", 0.5, 0.6667, 0.0726], ["C", 0.5, 0.1667, 0.0726], ["C", 0.6667, 0.5, 0.0726], ["C", 0.8333, 0.8333, 0.0726], ["C", 0.6667, 1.0, 0.0726], ["C", 0.8333, 0.3333, 0.0726], ["C", 0.0, 0.6667, 0.0726], ["C", 0.0, 0.1667, 0.0726], ["Si", 0.1667, 0.5, 0.1164], ["Si", 0.3333, 0.8333, 0.1164], ["Si", 0.1667, 1.0, 0.1164], ["Si", 0.3333, 0.3333, 0.1164], ["Si", 0.5, 0.6667, 0.1164], ["Si", 0.5, 0.1667, 0.1164], ["Si", 0.6667, 0.5, 0.1164], ["Si", 0.8333, 0.8333, 0.1164], ["Si", 0.6667, 1.0, 0.1164], ["Si", 0.8333, 0.3333, 0.1164], ["Si", 0.0, 0.6667, 0.1164], ["Si", 0.0, 0.1667, 0.1164], ["C", 0.1667, 0.6667, 0.131], ["C", 0.3333, 0.0, 0.131], ["C", 0.1667, 0.1667, 0.131], ["C", 0.3333, 0.5, 0.131], ["C", 0.5, 0.8333, 0.131], ["C", 0.5, 0.3333, 0.131], ["C", 0.6667, 0.6667, 0.131], ["C", 0.8333, 0.0, 0.131], ["C", 0.6667, 0.1667, 0.131], ["C", 0.8333, 0.5, 0.131], ["C", 0.0, 0.8333, 0.131], ["C", 0.0, 0.3333, 0.131], ["Si", 0.1667, 0.6667, 0.1746], ["Si", 0.3333, 0.0, 0.1746], ["Si", 0.1667, 0.1667, 0.1746], ["Si", 0.3333, 0.5, 0.1746], ["Si", 0.5, 0.8333, 0.1746], ["Si", 0.5, 0.3333, 0.1746], ["Si", 0.6667, 0.6667, 0.1746], ["Si", 0.8333, 0.0, 0.1746], ["Si", 0.6667, 0.1667, 0.1746], ["Si", 0.8333, 0.5, 0.1746], ["Si", 0.0, 0.8333, 0.1746], ["Si", 0.0, 0.3333, 0.1746], ["C", 1.0, 0.5, 0.189], ["C", 0.1667, 0.8333, 0.189], ["C", 0.0, 0.0, 0.189], ["C", 0.1667, 0.3333, 0.189], ["C", 0.3333, 0.6667, 0.189], ["C", 0.3333, 0.1667, 0.189], ["C", 0.5, 0.5, 0.189], ["C", 0.6667, 0.8333, 0.189], ["C", 0.5, 1.0, 0.189], ["C", 0.6667, 0.3333, 0.189], ["C", 0.8333, 0.6667, 0.189], ["C", 0.8333, 0.1667, 0.189], ["Si", 1.0, 0.5, 0.2328], ["Si", 0.1667, 0.8333, 0.2328], ["Si", 0.0, 0.0, 0.2328], ["Si", 0.1667, 0.3333, 0.2328], ["Si", 0.3333, 0.6667, 0.2328], ["Si", 0.3333, 0.1667, 0.2328], ["Si", 0.5, 0.5, 0.2328], ["Si", 0.6667, 0.8333, 0.2328], ["Si", 0.5, 1.0, 0.2328], ["Si", 0.6667, 0.3333, 0.2328], ["Si", 0.8333, 0.6667, 0.2328], ["Si", 0.8333, 0.1667, 0.2328], ["C", 0.1667, 0.6667, 0.2474], ["C", 0.3333, 0.0, 0.2474], ["C", 0.1667, 0.1667, 0.2474], ["C", 0.3333, 0.5, 0.2474], ["C", 0.5, 0.8333, 0.2474], ["C", 0.5, 0.3333, 0.2474], ["C", 0.6667, 0.6667, 0.2474], ["C", 0.8333, 0.0, 0.2474], ["C", 0.6667, 0.1667, 0.2474], ["C", 0.8333, 0.5, 0.2474], ["C", 0.0, 0.8333, 0.2474], ["C", 0.0, 0.3333, 0.2474], ["H", 0.1667, 0.6667, 0.2721], ["H", 0.3333, 0.0, 0.2721], ["H", 0.1667, 0.1667, 0.2721], ["H", 0.3333, 0.5, 0.2721], ["H", 0.5, 0.8333, 0.2721], ["H", 0.5, 0.3333, 0.2721], ["H", 0.6667, 0.6667, 0.2721], ["H", 0.8333, 0.0, 0.2721], ["H", 0.6667, 0.1667, 0.2721], ["H", 0.8333, 0.5, 0.2721], ["H", 0.0, 0.8333, 0.2721], ["H", 0.0, 0.3333, 0.2721], ["Ti", 0.8168, 0.8386, 0.7005], ["Ti", 0.08, 0.0132, 0.8065], ["O", 0.6814, 0.3602, 0.6725], ["O", 0.7507, 0.5895, 0.7786], ["N", 0.664, 0.8541, 0.9593], ["O", 0.611, 0.1487, 0.7238], ["O", 0.1745, 0.8907, 0.8051], ["O", 0.3455, 0.6818, 0.6711], ["O", 0.9827, 0.9925, 0.9629], ["O", 0.2526, 0.7951, 0.7211], ["N", 0.694, 0.5128, 0.9112], ["Ti", 0.9516, 0.009, 0.8746], ["O", 0.3273, 0.811, 0.9116], ["Ti", 0.5024, 0.1754, 0.8642], ["N", 0.9607, 0.1506, 0.9056], ["N", 0.544, 0.8539, 0.726], ["Ti", 0.8446, 0.9849, 0.937], ["O", 0.9718, 0.3673, 0.8511], ["O", 0.7232, 0.0664, 0.7725], ["O", 0.2896, 0.5079, 0.7217], ["N", 0.1719, 0.3517, 0.959], ["O", 0.8758, 0.2507, 0.7243], ["Ti", 0.01, 0.5063, 0.8811], ["O", 0.9768, 0.0407, 0.7772], ["O", 0.5339, 0.538, 0.8228], ["O", 0.1578, 0.6815, 0.8574], ["O", 0.3501, 0.423, 0.7773], ["Ti", 0.3615, 0.3673, 0.8225], ["O", 0.1787, 0.2022, 0.7234], ["O", 0.3328, 0.669, 0.9613], ["Ti", 0.6733, 0.0389, 0.701], ["O", 0.4945, 0.9806, 0.9617], ["O", 0.7487, 0.4502, 0.7269], ["O", 0.381, 0.9821, 0.8559], ["O", 0.869, 0.3531, 0.9086], ["O", 0.9983, 0.0024, 0.6715], ["O", 0.5043, 0.255, 0.773], ["O", 0.0022, 0.8315, 0.8688], ["O", 0.0069, 0.5003, 0.9625], ["Ti", 0.1528, 0.0393, 0.7009], ["Ti", 0.3422, 0.811, 0.8685], ["O", 0.8124, 0.6646, 0.6721], ["N", 0.6898, 0.2233, 0.8518], ["Ti", 0.6392, 0.5018, 0.7025], ["O", 0.1501, 0.8389, 0.6726], ["Ti", 0.3464, 0.2419, 0.7575], ["O", 0.9908, 0.846, 0.7147], ["O", 0.4617, 0.3776, 0.7236], ["O", 0.9118, 0.8107, 0.815], ["O", 0.6407, 0.7879, 0.7883], ["Ti", 0.2342, 0.4865, 0.7625], ["Ti", 0.3405, 0.4935, 0.9331], ["O", 0.6568, 0.0072, 0.9078], ["Ti", 0.5244, 0.8664, 0.9343], ["Ti", 0.7112, 0.6896, 0.8071], ["O", 0.0875, 0.0927, 0.8438], ["Ti", 0.6169, 0.1718, 0.7651], ["O", 0.2531, 0.1834, 0.7964], ["O", 0.5289, 0.0002, 0.6717], ["O", 0.4542, 0.9798, 0.7764], ["O", 0.8319, 0.997, 0.7215], ["Ti", 0.9092, 0.1434, 0.756], ["O", 0.3086, 0.4526, 0.8519], ["O", 0.9896, 0.515, 0.6724], ["Ti", 0.814, 0.675, 0.8857], ["O", 0.5022, 0.2016, 0.9057], ["Ti", 0.0202, 0.7301, 0.8354], ["O", 0.8472, 0.8618, 0.9074], ["O", 0.8154, 0.1814, 0.6709], ["O", 0.3706, 0.3708, 0.9109], ["N", 0.3001, 0.171, 0.6744], ["O", 0.3664, 0.1947, 0.9615], ["O", 0.6901, 0.8568, 0.671], ["O", 0.3292, 0.6946, 0.7683], ["Ti", 0.3078, 0.3472, 0.6949], ["O", 0.4618, 0.76, 0.8487], ["O", 0.4889, 0.4891, 0.6709], ["O", 0.1668, 0.8126, 0.9632], ["O", 0.1554, 0.5032, 0.912], ["O", 0.4661, 0.6596, 0.906], ["Ti", 0.8197, 0.5016, 0.9373], ["O", 0.6677, 0.349, 0.9621], ["Ti", 0.0606, 0.7128, 0.7091], ["Ti", 0.8849, 0.5418, 0.7664], ["O", 0.6841, 0.6723, 0.7201], ["O", 0.995, 0.5275, 0.7281], ["O", 0.8132, 0.0318, 0.856], ["O", 0.8596, 0.1731, 0.9618], ["O", 0.1733, 0.3504, 0.6693], ["Ti", 0.2403, 0.8758, 0.7656], ["O", 0.049, 0.7373, 0.7561], ["O", 0.6963, 0.7003, 0.8593], ["O", 0.4378, 0.2773, 0.8445], ["O", 0.8433, 0.651, 0.9633], ["N", 0.8707, 0.5499, 0.8571], ["Ti", 0.8363, 0.3885, 0.8287], ["O", 0.0022, 0.6403, 0.9134], ["O", 0.2558, 0.0329, 0.7442], ["O", 0.0575, 0.3334, 0.77], ["Ti", 0.0118, 0.3152, 0.934], ["Ti", 0.4848, 0.6169, 0.8637], ["Ti", 0.3644, 0.7105, 0.7125], ["O", 0.9798, 0.5735, 0.8042], ["Ti", 0.4956, 0.3265, 0.9323], ["O", 0.7781, 0.339, 0.785], ["Ti", 0.1676, 0.6841, 0.9367], ["Ti", 0.5355, 0.8576, 0.7686], ["O", 0.4838, 0.4955, 0.9617], ["Ti", 0.7884, 0.158, 0.8807], ["Ti", 0.8475, 0.3738, 0.7016]]}, "structure_after_r2scan": {"lattice_angstrom": [[9.228, 5.328, 0.0], [-9.228, 5.328, 0.0], [0.0, 0.0, 43.259]], "sites_fractional": [["Si", 0.9984, 0.5042, 0.6341], ["Si", 0.1646, 0.8329, 0.6348], ["Si", 0.9988, 0.9997, 0.6333], ["Si", 0.1648, 0.3331, 0.6322], ["Si", 0.335, 0.6667, 0.6335], ["Si", 0.3291, 0.1633, 0.6335], ["Si", 0.4964, 0.4965, 0.6328], ["Si", 0.6678, 0.8345, 0.6335], ["Si", 0.5036, 0.9985, 0.6337], ["Si", 0.6671, 0.3349, 0.6341], ["Si", 0.8279, 0.6641, 0.6336], ["Si", 0.8308, 0.1704, 0.6346], ["C", 0.167, 0.6678, 0.6201], ["C", 0.3336, 0.9978, 0.6203], ["C", 0.164, 0.1654, 0.6183], ["C", 0.3323, 0.4998, 0.6186], ["C", 0.5007, 0.8321, 0.6188], ["C", 0.4985, 0.3308, 0.6194], ["C", 0.6631, 0.6655, 0.6191], ["C", 0.8335, 0.0036, 0.6198], ["C", 0.6656, 0.1683, 0.6191], ["C", 0.8321, 0.5007, 0.6189], ["C", 0.9974, 0.8315, 0.6194], ["C", 0.9981, 0.3359, 0.62], ["Si", 0.1665, 0.6669, 0.5758], ["Si", 0.3334, 0.9995, 0.5759], ["Si", 0.166, 0.1661, 0.5751], ["Si", 0.3335, 0.5002, 0.5752], ["Si", 0.5002, 0.8329, 0.5753], ["Si", 0.4998, 0.3324, 0.5755], ["Si", 0.6658, 0.6664, 0.5754], ["Si", 0.8335, 0.0011, 0.5757], ["Si", 0.6664, 0.1671, 0.5755], ["Si", 0.8331, 0.5001, 0.5754], ["Si", 0.9995, 0.8327, 0.5756], ["Si", 0.9992, 0.3337, 0.5757], ["C", 0.1667, 0.5, 0.5609], ["C", 0.3333, 0.8333, 0.5609], ["C", 0.1667, 1.0, 0.5609], ["C", 0.3333, 0.3333, 0.5609], ["C", 0.5, 0.6667, 0.5609], ["C", 0.5, 0.1667, 0.5609], ["C", 0.6667, 0.5, 0.5609], ["C", 0.8333, 0.8333, 0.5609], ["C", 0.6667, 1.0, 0.5609], ["C", 0.8333, 0.3333, 0.5609], ["C", 0.0, 0.6667, 0.5609], ["C", 0.0, 0.1667, 0.5609], ["Si", 0.1667, 0.5, 0.5171], ["Si", 0.3333, 0.8333, 0.5171], ["Si", 0.1667, 1.0, 0.5171], ["Si", 0.3333, 0.3333, 0.5171], ["Si", 0.5, 0.6667, 0.5171], ["Si", 0.5, 0.1667, 0.5171], ["Si", 0.6667, 0.5, 0.5171], ["Si", 0.8333, 0.8333, 0.5171], ["Si", 0.6667, 1.0, 0.5171], ["Si", 0.8333, 0.3333, 0.5171], ["Si", 0.0, 0.6667, 0.5171], ["Si", 0.0, 0.1667, 0.5171], ["C", 0.1667, 0.6667, 0.5025], ["C", 0.3333, 0.0, 0.5025], ["C", 0.1667, 0.1667, 0.5025], ["C", 0.3333, 0.5, 0.5025], ["C", 0.5, 0.8333, 0.5025], ["C", 0.5, 0.3333, 0.5025], ["C", 0.6667, 0.6667, 0.5025], ["C", 0.8333, 0.0, 0.5025], ["C", 0.6667, 0.1667, 0.5025], ["C", 0.8333, 0.5, 0.5025], ["C", 0.0, 0.8333, 0.5025], ["C", 0.0, 0.3333, 0.5025], ["Si", 0.1667, 0.6667, 0.4589], ["Si", 0.3333, 0.0, 0.4589], ["Si", 0.1667, 0.1667, 0.4589], ["Si", 0.3333, 0.5, 0.4589], ["Si", 0.5, 0.8333, 0.4589], ["Si", 0.5, 0.3333, 0.4589], ["Si", 0.6667, 0.6667, 0.4589], ["Si", 0.8333, 0.0, 0.4589], ["Si", 0.6667, 0.1667, 0.4589], ["Si", 0.8333, 0.5, 0.4589], ["Si", 0.0, 0.8333, 0.4589], ["Si", 0.0, 0.3333, 0.4589], ["C", 1.0, 0.5, 0.4445], ["C", 0.1667, 0.8333, 0.4445], ["C", 0.0, 0.0, 0.4445], ["C", 0.1667, 0.3333, 0.4445], ["C", 0.3333, 0.6667, 0.4445], ["C", 0.3333, 0.1667, 0.4445], ["C", 0.5, 0.5, 0.4445], ["C", 0.6667, 0.8333, 0.4445], ["C", 0.5, 1.0, 0.4445], ["C", 0.6667, 0.3333, 0.4445], ["C", 0.8333, 0.6667, 0.4445], ["C", 0.8333, 0.1667, 0.4445], ["Si", 1.0, 0.5, 0.4007], ["Si", 0.1667, 0.8333, 0.4007], ["Si", 0.0, 0.0, 0.4007], ["Si", 0.1667, 0.3333, 0.4007], ["Si", 0.3333, 0.6667, 0.4007], ["Si", 0.3333, 0.1667, 0.4007], ["Si", 0.5, 0.5, 0.4007], ["Si", 0.6667, 0.8333, 0.4007], ["Si", 0.5, 1.0, 0.4007], ["Si", 0.6667, 0.3333, 0.4007], ["Si", 0.8333, 0.6667, 0.4007], ["Si", 0.8333, 0.1667, 0.4007], ["C", 0.1667, 0.6667, 0.3861], ["C", 0.3333, 0.0, 0.3861], ["C", 0.1667, 0.1667, 0.3861], ["C", 0.3333, 0.5, 0.3861], ["C", 0.5, 0.8333, 0.3861], ["C", 0.5, 0.3333, 0.3861], ["C", 0.6667, 0.6667, 0.3861], ["C", 0.8333, 0.0, 0.3861], ["C", 0.6667, 0.1667, 0.3861], ["C", 0.8333, 0.5, 0.3861], ["C", 0.0, 0.8333, 0.3861], ["C", 0.0, 0.3333, 0.3861], ["H", 0.1667, 0.6667, 0.3614], ["H", 0.3333, 0.0, 0.3614], ["H", 0.1667, 0.1667, 0.3614], ["H", 0.3333, 0.5, 0.3614], ["H", 0.5, 0.8333, 0.3614], ["H", 0.5, 0.3333, 0.3614], ["H", 0.6667, 0.6667, 0.3614], ["H", 0.8333, 0.0, 0.3614], ["H", 0.6667, 0.1667, 0.3614], ["H", 0.8333, 0.5, 0.3614], ["H", 0.0, 0.8333, 0.3614], ["H", 0.0, 0.3333, 0.3614], ["Si", 0.0014, 0.4985, 0.0012], ["Si", 0.1662, 0.8319, 0.001], ["Si", 0.9982, 0.9975, 0.0002], ["Si", 0.17, 0.3357, 0.9983], ["Si", 0.3338, 0.6663, 0.0008], ["Si", 0.3385, 0.1716, 0.9978], ["Si", 0.4993, 0.5011, 0.9998], ["Si", 0.666, 0.8345, 0.9991], ["Si", 0.4989, 0.9972, 0.9993], ["Si", 0.6657, 0.3333, 0.0004], ["Si", 0.8351, 0.6646, 0.0004], ["Si", 0.8387, 0.1666, 0.9997], ["C", 0.1675, 0.6659, 0.0152], ["C", 0.3341, 0.0019, 0.0133], ["C", 0.1682, 0.1667, 0.0125], ["C", 0.3342, 0.5006, 0.0147], ["C", 0.4996, 0.8326, 0.0147], ["C", 0.5014, 0.3355, 0.0145], ["C", 0.6677, 0.6675, 0.0133], ["C", 0.8331, 0.9992, 0.0148], ["C", 0.6682, 0.1659, 0.0128], ["C", 0.8337, 0.4975, 0.0151], ["C", 0.0004, 0.8328, 0.0147], ["C", 0.0025, 0.3329, 0.0145], ["Si", 0.1669, 0.6663, 0.0585], ["Si", 0.3335, 0.0007, 0.0576], ["Si", 0.1672, 0.1668, 0.0573], ["Si", 0.3332, 0.4998, 0.0582], ["Si", 0.5, 0.8331, 0.0582], ["Si", 0.5001, 0.3338, 0.058], ["Si", 0.6666, 0.6669, 0.0577], ["Si", 0.8329, 0.9997, 0.0582], ["Si", 0.667, 0.1664, 0.0576], ["Si", 0.8332, 0.4992, 0.0584], ["Si", 1.0, 0.8333, 0.0582], ["Si", 0.0006, 0.333, 0.0581], ["C", 0.1667, 0.5, 0.0726], ["C", 0.3333, 0.8333, 0.0726], ["C", 0.1667, 1.0, 0.0726], ["C", 0.3333, 0.3333, 0.0726], ["C", 0.5, 0.6667, 0.0726], ["C", 0.5, 0.1667, 0.0726], ["C", 0.6667, 0.5, 0.0726], ["C", 0.8333, 0.8333, 0.0726], ["C", 0.6667, 1.0, 0.0726], ["C", 0.8333, 0.3333, 0.0726], ["C", 0.0, 0.6667, 0.0726], ["C", 0.0, 0.1667, 0.0726], ["Si", 0.1667, 0.5, 0.1164], ["Si", 0.3333, 0.8333, 0.1164], ["Si", 0.1667, 1.0, 0.1164], ["Si", 0.3333, 0.3333, 0.1164], ["Si", 0.5, 0.6667, 0.1164], ["Si", 0.5, 0.1667, 0.1164], ["Si", 0.6667, 0.5, 0.1164], ["Si", 0.8333, 0.8333, 0.1164], ["Si", 0.6667, 1.0, 0.1164], ["Si", 0.8333, 0.3333, 0.1164], ["Si", 0.0, 0.6667, 0.1164], ["Si", 0.0, 0.1667, 0.1164], ["C", 0.1667, 0.6667, 0.131], ["C", 0.3333, 0.0, 0.131], ["C", 0.1667, 0.1667, 0.131], ["C", 0.3333, 0.5, 0.131], ["C", 0.5, 0.8333, 0.131], ["C", 0.5, 0.3333, 0.131], ["C", 0.6667, 0.6667, 0.131], ["C", 0.8333, 0.0, 0.131], ["C", 0.6667, 0.1667, 0.131], ["C", 0.8333, 0.5, 0.131], ["C", 0.0, 0.8333, 0.131], ["C", 0.0, 0.3333, 0.131], ["Si", 0.1667, 0.6667, 0.1746], ["Si", 0.3333, 0.0, 0.1746], ["Si", 0.1667, 0.1667, 0.1746], ["Si", 0.3333, 0.5, 0.1746], ["Si", 0.5, 0.8333, 0.1746], ["Si", 0.5, 0.3333, 0.1746], ["Si", 0.6667, 0.6667, 0.1746], ["Si", 0.8333, 0.0, 0.1746], ["Si", 0.6667, 0.1667, 0.1746], ["Si", 0.8333, 0.5, 0.1746], ["Si", 0.0, 0.8333, 0.1746], ["Si", 0.0, 0.3333, 0.1746], ["C", 1.0, 0.5, 0.189], ["C", 0.1667, 0.8333, 0.189], ["C", 0.0, 0.0, 0.189], ["C", 0.1667, 0.3333, 0.189], ["C", 0.3333, 0.6667, 0.189], ["C", 0.3333, 0.1667, 0.189], ["C", 0.5, 0.5, 0.189], ["C", 0.6667, 0.8333, 0.189], ["C", 0.5, 1.0, 0.189], ["C", 0.6667, 0.3333, 0.189], ["C", 0.8333, 0.6667, 0.189], ["C", 0.8333, 0.1667, 0.189], ["Si", 1.0, 0.5, 0.2328], ["Si", 0.1667, 0.8333, 0.2328], ["Si", 0.0, 0.0, 0.2328], ["Si", 0.1667, 0.3333, 0.2328], ["Si", 0.3333, 0.6667, 0.2328], ["Si", 0.3333, 0.1667, 0.2328], ["Si", 0.5, 0.5, 0.2328], ["Si", 0.6667, 0.8333, 0.2328], ["Si", 0.5, 1.0, 0.2328], ["Si", 0.6667, 0.3333, 0.2328], ["Si", 0.8333, 0.6667, 0.2328], ["Si", 0.8333, 0.1667, 0.2328], ["C", 0.1667, 0.6667, 0.2474], ["C", 0.3333, 0.0, 0.2474], ["C", 0.1667, 0.1667, 0.2474], ["C", 0.3333, 0.5, 0.2474], ["C", 0.5, 0.8333, 0.2474], ["C", 0.5, 0.3333, 0.2474], ["C", 0.6667, 0.6667, 0.2474], ["C", 0.8333, 0.0, 0.2474], ["C", 0.6667, 0.1667, 0.2474], ["C", 0.8333, 0.5, 0.2474], ["C", 0.0, 0.8333, 0.2474], ["C", 0.0, 0.3333, 0.2474], ["H", 0.1667, 0.6667, 0.2721], ["H", 0.3333, 0.0, 0.2721], ["H", 0.1667, 0.1667, 0.2721], ["H", 0.3333, 0.5, 0.2721], ["H", 0.5, 0.8333, 0.2721], ["H", 0.5, 0.3333, 0.2721], ["H", 0.6667, 0.6667, 0.2721], ["H", 0.8333, 0.0, 0.2721], ["H", 0.6667, 0.1667, 0.2721], ["H", 0.8333, 0.5, 0.2721], ["H", 0.0, 0.8333, 0.2721], ["H", 0.0, 0.3333, 0.2721], ["Ti", 0.8145, 0.8194, 0.6998], ["Ti", 0.0548, 0.9693, 0.8044], ["O", 0.6812, 0.3508, 0.6725], ["O", 0.7358, 0.5432, 0.781], ["N", 0.6599, 0.8492, 0.9591], ["O", 0.5511, 0.0834, 0.7249], ["O", 0.161, 0.8545, 0.804], ["O", 0.344, 0.667, 0.6713], ["O", 0.9766, 0.9832, 0.9626], ["O", 0.2408, 0.7561, 0.7211], ["N", 0.693, 0.5001, 0.9114], ["Ti", 0.9532, 0.9994, 0.8744], ["O", 0.3162, 0.8062, 0.9137], ["Ti", 0.4883, 0.115, 0.8657], ["N", 0.9698, 0.1445, 0.9053], ["N", 0.5363, 0.8223, 0.7267], ["Ti", 0.839, 0.9737, 0.9366], ["O", 0.9592, 0.3415, 0.8528], ["O", 0.704, 0.0211, 0.7745], ["O", 0.2919, 0.4759, 0.7219], ["N", 0.1792, 0.356, 0.9584], ["O", 0.8031, 0.2061, 0.7296], ["Ti", 0.0042, 0.4931, 0.8817], ["O", 0.9486, 0.9971, 0.7758], ["O", 0.5274, 0.4605, 0.8281], ["O", 0.1565, 0.661, 0.8596], ["O", 0.3503, 0.3823, 0.7778], ["Ti", 0.3494, 0.2923, 0.8209], ["O", 0.1838, 0.1715, 0.7226], ["O", 0.3324, 0.6663, 0.9617], ["Ti", 0.6535, 0.0142, 0.7023], ["O", 0.4921, 0.9813, 0.9616], ["O", 0.7516, 0.4381, 0.7258], ["O", 0.4354, 0.9213, 0.8595], ["O", 0.8693, 0.3391, 0.91], ["O", 0.9984, 0.9879, 0.6715], ["O", 0.4976, 0.215, 0.7736], ["O", 0.9989, 0.8143, 0.8678], ["O", 0.0041, 0.4977, 0.9628], ["Ti", 0.1547, 0.0078, 0.6982], ["Ti", 0.3507, 0.7424, 0.8732], ["O", 0.8068, 0.6554, 0.6714], ["N", 0.6827, 0.2079, 0.8538], ["Ti", 0.6356, 0.4854, 0.7021], ["O", 0.156, 0.8347, 0.673], ["Ti", 0.3452, 0.2058, 0.7552], ["O", 0.986, 0.8215, 0.7139], ["O", 0.4646, 0.3513, 0.7228], ["O", 0.8954, 0.7713, 0.8146], ["O", 0.6136, 0.7297, 0.7912], ["Ti", 0.2351, 0.4466, 0.7625], ["Ti", 0.3426, 0.5044, 0.9345], ["O", 0.6658, 0.0076, 0.9099], ["Ti", 0.5227, 0.8681, 0.9343], ["Ti", 0.6935, 0.6399, 0.8102], ["O", 0.0729, 0.0625, 0.8401], ["Ti", 0.6155, 0.1374, 0.7636], ["O", 0.2292, 0.1325, 0.7909], ["O", 0.5289, 0.9918, 0.6707], ["O", 0.4382, 0.9345, 0.777], ["O", 0.8286, 0.9857, 0.72], ["Ti", 0.8909, 0.1073, 0.7555], ["O", 0.2862, 0.3621, 0.8503], ["O", 0.9894, 0.5142, 0.6726], ["Ti", 0.8117, 0.6616, 0.8851], ["O", 0.484, 0.1909, 0.904], ["Ti", 0.0232, 0.7079, 0.8359], ["O", 0.8433, 0.8529, 0.9058], ["O", 0.82, 0.1838, 0.6728], ["O", 0.3989, 0.4079, 0.9063], ["N", 0.3011, 0.1528, 0.673], ["O", 0.3655, 0.1989, 0.9605], ["O", 0.686, 0.8444, 0.6714], ["O", 0.3229, 0.6517, 0.7672], ["Ti", 0.3049, 0.3187, 0.6942], ["O", 0.4093, 0.6457, 0.8464], ["O", 0.4862, 0.4744, 0.6711], ["O", 0.1607, 0.8119, 0.9634], ["O", 0.1557, 0.4964, 0.9117], ["O", 0.4513, 0.6747, 0.9044], ["Ti", 0.8202, 0.4985, 0.9389], ["O", 0.6635, 0.3428, 0.9618], ["Ti", 0.053, 0.6803, 0.7088], ["Ti", 0.8775, 0.5097, 0.7672], ["O", 0.6825, 0.6569, 0.7203], ["O", 0.9925, 0.4874, 0.7273], ["O", 0.8111, 0.0183, 0.8571], ["O", 0.865, 0.1688, 0.9616], ["O", 0.1741, 0.3346, 0.6697], ["Ti", 0.2372, 0.8456, 0.765], ["O", 0.0353, 0.6993, 0.7546], ["O", 0.6789, 0.6611, 0.8593], ["O", 0.3943, 0.1657, 0.84], ["O", 0.8393, 0.6487, 0.9632], ["N", 0.8688, 0.5318, 0.8574], ["Ti", 0.8282, 0.3653, 0.8291], ["O", 0.9945, 0.6285, 0.9132], ["O", 0.2535, 0.9952, 0.7417], ["O", 0.051, 0.2948, 0.7652], ["Ti", 0.0125, 0.3046, 0.9331], ["Ti", 0.4578, 0.5263, 0.8648], ["Ti", 0.3593, 0.6763, 0.7129], ["O", 0.9753, 0.5469, 0.8049], ["Ti", 0.4984, 0.3248, 0.9305], ["O", 0.7777, 0.3084, 0.7857], ["Ti", 0.163, 0.6833, 0.9373], ["Ti", 0.5252, 0.8171, 0.77], ["O", 0.4832, 0.4978, 0.9615], ["Ti", 0.7947, 0.1535, 0.8804], ["Ti", 0.8432, 0.3542, 0.701]]}, "definitions": "The barrier for holes is the channel's valence edge less the insulator's, and that for electrons is the insulator's conduction edge less the channel's. By our own rule, the glass's valence edge passes over one filled level for every 20 anions, which in oxides usually puts it 0.2 to 0.7 eV under the highest, and with nitrogen can put it further. Its conduction edge passes over up to as many empty levels that are spread over fewer than ten atoms.", "run_times": ["r²SCAN and HSE06 on the channel's crystal (8 atoms): 8 s on 16 vCPUs (Intel Xeon).", "melt, quench and vibrations of the glass with PET-MAD, 6 runs (105 atoms): 2,280 to 2,873 s each on 4 vCPUs (AMD EPYC).", "r²SCAN relaxation of the glass in the DFT code, 6 runs (105 atoms): 161 to 489 s each on 16 vCPUs (AMD EPYC).", "levels of the glass in the DFT code, once with HSE06 and twice with dielectric-dependent PBE0, 6 runs (105 atoms): 326 to 529 s each on 16 vCPUs (AMD EPYC, Intel Xeon).", "melt and quench of the insulator on the channel with PET-MAD, 10 runs (278 atoms): 992 to 1,793 s each on 16 vCPUs (AMD EPYC, Intel Xeon).", "r²SCAN relaxation of the stack in the DFT code, 10 runs (374 atoms): 241 to 903 s each on 16 vCPUs (AMD EPYC, Intel Xeon)."]}